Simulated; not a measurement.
{"fragment": "SiH3OH", "formula": "SiH4O", "face": "W(110)", "about": "Part of a network of reactions for the thermal atomic layer deposition of W on itself. The slab was cut from the crystal at rev-vdW-DF2's lattice (a = 3.172 Å), and is 6.7 Å thick, with its lowest 50% of atoms held. In rev-vdW-DF2's tests of this slab with Cl, CO and an adatom, a finer k-mesh than the energies' moved an energy of adsorption by up to 0.04 eV (2.1%), a wider cell (where the site was the same) by 0.010 eV (0.5%), and more held layers by 0.02 eV (0.8%), where the percentages are of those energies' mean size.", "method": "Plane-wave PAW DFT. rev-vdW-DF2 made the structures and vibrations, from starts that learned potentials proposed, and r²SCAN+rVV10, optB88-vdW and RPBE are single points on those structures. optB88-vdW is close kin to rev-vdW-DF2, so their agreement shows little, and RPBE has no dispersion, so it binds large fragments too weakly. A star marks what is adsorbed. Each fragment is alone in its cell on a clean face, where a film that grows is crowded and rough. Energies are electronic, with no zero-point energy unless they say so. The slab is W64, with its lowest 32 atoms held, in a cell of 1.14 nm² by 25 Å, with a dipole correction. Its k-mesh is 3×3 for structures and 3×3 for energies, which are extrapolated from a Gaussian smearing of 0.2 eV. Each energy had a search for lower electronic states. rev-vdW-DF2's also tested for a magnet, and the other methods have spin only where it found one. Free molecules and solids were relaxed in rev-vdW-DF2 too, in cells and meshes of their own, and each method has one cutoff for them and the slab. Atoms count as bonded within 1.22 times the sum of their covalent radii plus 0.1 Å, and hollows of different stacking aren't told apart. Wavenumbers are with the slab held still, so by the reduced mass the stretch of a bond to one of its atoms is too low, by up to about half where that atom is much the lighter.", "search": "The learned potential PET-MAD relaxed 40 starts, which were made by bringing the free molecule down onto the face, and as that could put its centre on the slab, 24 more that were docked. It then tried 16 changes to the lowest. Another learned potential relaxed 96 more starts. DFT relaxed 4 of the proposed structures.", "known_errors": ["Against 9 binding energies of H, O and small molecules on Ru, Rh and Ir, derived from measurements, the mean absolute error was 0.33 eV (29% of the mean size) in rev-vdW-DF2, 0.49 (43%) in r²SCAN+rVV10, 0.33 (29%) in optB88-vdW and 0.29 (25%) in RPBE. In rev-vdW-DF2, all of them were too strong. RPBE's error is mostly that of NH₃ and two alkanes, which it binds too weakly or not at all. In rev-vdW-DF2, 7 differences between them of over 0.2 eV (0.61 on average) were 25% off, and 100% had the right sign. So rev-vdW-DF2 missed our pass mark (0.2 eV and 25%, with differences under 50% off and 85% right in sign). Trends between faces are barely tested. No measured case had a halogen, a precursor or a large ligand, or was on Mo or a compound.", "A random 75 early fragments were searched again, about three times as hard and from another seed. In rev-vdW-DF2 that found a state over 0.1 eV lower (3% of a mean formation energy) in 6 of them, by at most 0.8 eV. The larger ones among them had had about 50 to 65 starts on PET-MAD, where later ones have 112."], "first_starts_that_became_something_else_on_PET-MAD": {"SiH2OH* + H*": 25}, "adsorption_energy_eV": {"reaction": "SiH3OH(g) → SiH3OH*", "rev-vdW-DF2": -2.83, "r²SCAN+rVV10": -3.33, "optB88-vdW": -2.6, "RPBE": -2.19, "range": "1.14 eV, 42% of their mean size (0.73 eV without RPBE)", "signs": "agree"}, "formation_energy_eV": {"reaction": "H2O(g) + SiH4(g) → SiH3OH* + H2(g)", "rev-vdW-DF2": -3.47, "r²SCAN+rVV10": -4.01, "optB88-vdW": -3.28, "RPBE": -2.7, "range": "1.31 eV, 39% of their mean size (0.73 eV without RPBE)", "signs": "agree"}, "desorption": {"about": "Whole, by detailed balance with an ideal gas, assuming that every collision sticks with no barrier, on 15 sites a nm². It may react sooner. The adsorbate's atoms vibrate harmonically on a rigid slab, with imaginary modes and those under 50 cm⁻¹ raised to that, which understates the entropy of what is loosely bound.", "°C": [200, 300, 400], "rev-vdW-DF2_zero_point_change_on_adsorbing_eV": -0.03, "free_energy_of_adsorption_at_10_Pa_eV": {"rev-vdW-DF2": [-1.58, -1.31, -1.05], "r²SCAN+rVV10": [-2.08, -1.82, -1.55], "optB88-vdW": [-1.35, -1.08, -0.82], "RPBE": [-0.94, -0.68, -0.41]}, "log10_rate_constant_per_s": {"rev-vdW-DF2": [-12.7, -7.5, -3.9], "r²SCAN+rVV10": [-18.1, -12.0, -7.6], "optB88-vdW": [-10.3, -5.5, -2.1], "RPBE": [-6.0, -1.9, 0.9], "range": [12.1, 10.1, 8.5], "range_without_RPBE": [7.8, 6.5, 5.5]}}, "in_rev-vdW-DF2": {"bonded": "Si to 3 W; H to 1 W (×3)", "bonds_to_the_slab_Å": {"Si3–W(s)": [2.51, 2.52, 2.61], "H4–W(s)": [1.84], "H5–W(s)": [1.82], "H6–W(s)": [1.82]}, "own_bonds_Å": {"O1–H2": 0.97, "O1–Si3": 1.65, "Si3–H4": 1.75, "Si3–H5": 1.76, "Si3–H6": 1.73}, "bader_charge_e": -0.66, "bader_charges_e": {"O1": -1.37, "H2": 0.58, "Si3": 1.68, "H4": -0.52, "H5": -0.52, "H6": -0.51}, "work_function_eV": {"clean": 5.02, "with_it": 4.75}, "d_band_centre_of_the_bonded_atoms_when_clean_eV": 0.0, "largest_move_of_a_slab_atom_Å": 0.1, "wavenumbers_cm-1": "96 126 232 247 281 288 366 386 564 810 893 949 976 1060 1531 1629 1637 3721", "poses_and_their_eV_above_it_on_the_structures_mesh": [["Si to 3 W; H to 1 W (×3)", 0.0], ["O to 1 W; Si to 4 W; H to 1 W (×2)", 0.13]], "structure_Å": "O1 0.00 0.00 3.54; H2 0.48 0.70 4.02; Si3 -0.15 0.19 1.91; H4 -1.57 1.22 1.91; H5 1.05 1.47 1.85; H6 -0.91 -1.36 1.85; W(s) -0.69 -1.40 0.04; W(s) -1.66 1.28 0.07; W(s) 1.18 1.25 0.05"}, "doubts": ["Some of these results are doubtful; see the notes after them."], "notes_on_the_results": {"doubts": ["In DFT 1 of its 4 starts didn't stay whole, and the lowest of those became SiH2OH* + H*, so this minimum may be a high and short-lived one, whose energy is no guide to how strongly the face binds it."]}, "run_times": ["a search for a fragment's poses with the learned potential PET-MAD (70 atoms): 222 s on 16 vCPUs (AMD EPYC).", "relaxations with a learned potential, and not DFT (70 atoms): 14 s on one shared H100.", "rev-vdW-DF2 relaxation of a slab, 5 runs (64 to 70 atoms): 78 to 306 s each on 16 vCPUs (AMD EPYC, Intel Xeon).", "rev-vdW-DF2 single point on a slab, with a search for lower electronic states, 3 runs (64 to 70 atoms): 122 to 530 s each on 16 vCPUs (AMD EPYC, Intel Xeon).", "r²SCAN+rVV10 single point on a slab, with a search for lower electronic states, 2 runs (64 to 70 atoms): 151 to 811 s each on 16 vCPUs (AMD EPYC, Intel Xeon).", "optB88-vdW single point on a slab, with a search for lower electronic states, 2 runs (64 to 70 atoms): 45 to 47 s each on 16 vCPUs (AMD EPYC).", "RPBE single point on a slab, with a search for lower electronic states, 2 runs (64 to 70 atoms): 29 to 57 s each on 16 vCPUs (AMD EPYC, Intel Xeon).", "rev-vdW-DF2 force constants of an adsorbate by finite differences in the DFT code (70 atoms): 1,107 s on 16 vCPUs (AMD EPYC)."]}